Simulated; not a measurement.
{"property": "adsorption energy", "adsorbate": "SiMe3(vinyl)", "adsorbate_name": "vinyltrimethylsilane", "adsorbate_formula": "C5H12Si", "surface": "α-cristobalite SiO₂(101) with 4.9 single silanols per nm²", "series": ["Adsorption of SiMe3(vinyl) on the metals, nitrides and oxides that meet in selective deposition, changing the surface"], "definition": "The energy of the slab with one adsorbate, less those of the relaxed clean slab and the free adsorbate, so that a negative one means binding. It has no zero-point, thermal or spin–orbit term.", "method": "Plane-wave PAW DFT, with a dipole correction and Gaussian smearing of 0.01 eV, extrapolated to none. r²SCAN+rVV10 relaxed the slabs at a cutoff of 570 eV with the Γ point. rev-vdW-DF2, RPBE-D3, HSE06-D3 and ωB97M-V are self-consistent single points on those structures, at 510 eV (570 for ωB97M-V). D3 is the dftd3 library's, with zero damping for RPBE and Becke–Johnson damping for HSE06. The free adsorbate is in a box, at Γ, relaxed from a conformer that the learned potential OrbMol chose. The DFT code's cutoffs are the middle of a smooth edge, and its single points have its search for lower electronic states. The slab's runs have no spin, and that with the adsorbate was tested for a magnetic state.", "slab": "The slab was cut from the bulk crystal, with two sheets of tetrahedra. Its lowest layers are held at the bulk's places, and their cut bonds are capped with H. Its top was annealed with the learned potential PET-MAD-S 1.6, and r²SCAN+rVV10 then chose among several forms. Its cell has 64 O, 32 Si and 16 H, and one adsorbate on one side, which is 0.61 per nm².", "search": "The learned potential PET-MAD with D3 and another learned potential proposed poses from 240 starts and 48 further moves. DFT took a few steps in 10 trials, and went on to relax 5. The search was for the whole molecule, and didn't look for its reactions, whose products may lie much lower. Starts were put in contact, so a barrier may lie between the gas and a structure here.", "known_errors": "Against 14 measured energies of small molecules on hydroxylated silica, r²SCAN+rVV10 failed our check. It missed them by 0.51 eV on average (95% of their mean), mostly binding too strongly, and changes between like cases by 0.30 eV (326%). The other methods' errors in the energies were 83% in rev-vdW-DF2, 78% in RPBE-D3, 101% in HSE06-D3 and 93% in ωB97M-V. All but one of those cases set a powder against the best site of a small patch of glass, which has deep hollows and strained Si. They leave out additions across a Si–O bond, by a rule made after the first results. On quartz, the one crystal, r²SCAN+rVV10's error was 5%. None of those adsorbates had Si. In 76 adsorptions of molecules on silicon and, less often, its oxide and nitride, mostly weak ones, the mean differences from our values corrected to CCSD(T) were 8% (0.05 eV) for r²SCAN+rVV10, 10% for rev-vdW-DF2, 12% for ωB97M-V, 15% for RPBE-D3 and 17% for HSE06-D3. In 70 random cases, two searches that were at least as thorough as this one differed by over 0.05 eV in five (by up to 1.2 eV, or about 50%), and in a sixth only one of them found a minimum with the molecule whole. So a lower structure is missed in a few per cent or more. In 25 cases, 1.3 to 2 times the area moved the energy by 0.02 eV on average (1%), and 0.19 at most. In 27 cases on nine crystalline faces, a slab half as thick again moved it by 0.01 eV on average (1%) and 0.08 at most, but on rutile TiO₂(110) the thickness moved it by up to 0.3 eV (12%).", "adsorption_energy_eV": {"r²SCAN+rVV10": -0.62, "rev-vdW-DF2": -0.56, "RPBE-D3": -0.61, "HSE06-D3": -0.69, "ωB97M-V": -0.63}, "agreement": "The 5 functionals agree on the sign. They span 0.13 eV, or 21% of r²SCAN+rVV10's value.", "log10_of_the_desorption_rate_per_s": {"about": "Only an estimate, which takes the binding energy for the barrier. Its prefactor of 1e16 per second is assumed, and could be off by two or three powers of ten. Each 0.1 eV of error in the energy is about another, and r²SCAN+rVV10 mostly binds too strongly, so the true rate is probably higher, and may lie outside the range. A reaction may come first.", "150 °C": {"r²SCAN+rVV10": 9, "range_over_the_functionals": [8, 9]}, "300 °C": {"r²SCAN+rVV10": 11, "range_over_the_functionals": [10, 11]}}, "in_r²SCAN+rVV10": {"geometry": {"about": "A bond here is a distance within 0.4 Å of the sum of two covalent radii, or 0.3 Å with H.", "binding": "No atom of it is within bonding distance of the surface, and it has no ordinary hydrogen bond.", "pair_that_comes_nearest_to_a_bond_ang": {"adsorbate C to surface H": 2.18}, "height_of_its_lowest_C_over_the_outermost_O_ang": 1.25, "its_most_changed_bonds_free_and_adsorbed_ang": {"Si–C": [[1.866, 1.878], [1.87, 1.865], [1.873, 1.87], [1.873, 1.873]]}, "largest_move_in_the_slab_but_for_H_ang": {"O": 0.28}, "shortest_distance_to_its_periodic_images_ang": 7.54}, "parts_of_the_energy_eV": {"straining_the_slab": 0.06, "straining_the_adsorbate": 0.01, "joining_the_two_in_those_shapes": -0.69}, "rVV10's_term_within_the_whole_eV": -0.32, "bader_charges_e": {"net_on_the_adsorbate's_atoms": 0.05}, "dipole_of_the_free_adsorbate_debye": 0.19, "shift_of_the_vacuum_level_on_adsorption_eV": -0.21, "other_relaxed_structures": [{"binding": "It has become C5H13OSi (with OH from the slab, bonded to the surface's Si). Within the slab 1 Si–O bond opened.", "energy_from_the_same_zero_eV": -0.09}], "structure": {"about": "In Å, from the slab's nearest atom, with z along the outward normal.", "cell_ang": [[12.857, 0.0, 0.0], [-2.052, 12.692, 0.0], [0.0, 0.0, 29.0]], "adsorbate": ["C 0.62 -1.75 1.33", "C -0.19 -0.90 1.98", "Si -2.06 -1.01 1.98", "C -2.62 -1.33 3.73", "C -2.58 -2.40 0.85", "C -2.77 0.63 1.38", "H 1.71 -1.68 1.37", "H 0.23 -2.56 0.72", "H 0.30 -0.12 2.57", "H -3.71 -1.36 3.78", "H -2.29 -0.54 4.41", "H -2.24 -2.27 4.11", "H -2.18 -3.36 1.17", "H -2.27 -2.22 -0.18", "H -3.67 -2.47 0.84", "H -2.44 1.45 2.02", "H -2.45 0.85 0.36", "H -3.86 0.60 1.40"], "nearest_atoms_of_the_slab": ["H 0.00 0.00 0.00", "H -5.67 -3.51 -0.35", "O -5.94 -2.59 -0.42", "O -0.12 0.53 -0.80", "H 3.30 -0.31 -0.34", "H -2.84 3.52 -0.37", "O -3.16 1.51 -2.29", "O -1.82 -0.69 -2.53", "O -2.20 -5.75 -0.41", "O -0.60 -4.00 -1.73", "O -4.32 -0.84 -1.73", "O -3.19 -4.15 -2.18", "O 3.65 -2.71 -0.73", "O 0.54 -1.63 -2.24", "H -0.14 2.87 -0.30", "O -3.74 3.60 -0.73", "Si -1.87 -5.01 -1.82", "Si -3.29 -0.05 -2.70", "Si -5.60 -1.84 -1.83", "O 3.45 0.64 -0.35", "Si 0.44 -3.19 -2.67", "Si -0.30 -0.25 -2.22", "H 4.56 -2.68 -0.39", "O -0.50 3.76 -0.41", "Si -3.97 2.90 -2.19", "H -1.88 -6.65 -0.29", "H -4.53 -5.91 -0.40", "O 1.91 -3.79 -2.43"]}}, "orbital_levels_from_the_vacuum_eV": {"about": "A thin slab's edges differ from a thick crystal's, and may be those of either face. An empty level within 1.2 eV of the vacuum is left out.", "r²SCAN+rVV10": {"clean_slab_over_the_whole_zone": {"highest_filled": -8.31, "lowest_empty": -1.59}, "free_adsorbate": {"highest_filled": -6.67}, "with_the_adsorbate_on_the_mesh": {"highest_filled": -7.12, "lowest_empty": -1.56, "shares_of_those_on_the_adsorbate": [0.94, 0.91]}}, "HSE06": {"clean_slab_over_the_whole_zone": {"highest_filled": -9.17, "lowest_empty": -1.4}, "free_adsorbate": {"highest_filled": -7.21}, "with_the_adsorbate_on_the_mesh": {"highest_filled": -7.66, "shares_of_those_on_the_adsorbate": [0.93]}}}, "runs_below": "They are those on the slab with its adsorbate, and any that ran out of memory. The references' had like inputs, and are left out with their warnings. The first steps were stopped after six on purpose, which the DFT code can call a failure.", "run_times": ["relaxations with a learned potential, and not DFT (130 atoms): 67 s on one shared H100.", "search for poses with the learned potential PET-MAD-S 1.6.0 and D3 (130 atoms): 2,311 s on 16 vCPUs (AMD EPYC).", "r²SCAN+rVV10 first steps from several poses in the DFT code, 3 runs (130 atoms): 230 to 538 s each on 8 vCPUs (AMD EPYC).", "r²SCAN+rVV10 relaxation, 5 runs (130 atoms): 44 to 282 s each on 8 vCPUs (AMD EPYC, Intel Xeon).", "r²SCAN+rVV10 single point, 3 runs (130 atoms): 136 to 372 s each on 8 vCPUs (AMD EPYC).", "rev-vdW-DF2 and RPBE single points (130 atoms): 56 s on 8 vCPUs (AMD EPYC).", "HSE06 single point (130 atoms): 12 s on one H200.", "ωB97M-V single point (130 atoms): 18 s on one H200."]}